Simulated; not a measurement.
{"formula": "Sr2CuInO3S", "space_group": "P4/nmm", "property": "Bader charges", "method": {"name": "r²SCAN, with Bader's analysis of the density", "program": "our DFT code", "known_error": "In our tests on over 100 crystals, our DFT code's and VASP's mean charges of an element differed by 0.01 e in the median, and by about 0.3 e at most, in perchlorates, where our DFT code's match a calculation with all the electrons."}, "notes": ["Sites are numbered by element in the order of the structure's list, and are given only where an element's atoms differ by 0.05 e or more.", "A Bader charge is not an oxidation state: in a salt it's usually smaller, and in an alloy it also counts how the atoms share the space.", "Our own script averages the atoms' charges, and gives any maximum of the density on a bond between two like atoms of a non-metal or metalloid to those atoms.", "The remaining notes are on the crystal's structure and ground state.", "r²SCAN puts Cu's and Ag's filled d levels too high, so such a compound's gap is typically 0.8 to 1.5 eV too narrow, and can close."], "values": {"mean_charges_e": {"Sr": 1.58, "Cu": 0.42, "In": 1.87, "O": -1.43, "S": -1.17}, "charges_of_unlike_sites_e": {"O1": -1.46, "O2": -1.41}, "mean_basin_volumes_Å3": {"Sr": 17.4, "Cu": 13.3, "In": 11.8, "O": 15.3, "S": 24.1}}, "structure": {"origin_choice": 2, "cell": {"a": 4.09, "c": 15.52}, "sites": [["Sr", "2c", 0.25, 0.25, 0.1766], ["Sr", "2c", 0.25, 0.25, 0.4132], ["Cu", "2a", 0.75, 0.25, 0], ["In", "2c", 0.25, 0.25, 0.6998], ["O", "2c", 0.25, 0.25, 0.5651], ["O", "4f", 0.75, 0.25, 0.276], ["S", "2c", 0.25, 0.25, 0.9159]], "relaxed_in": "r²SCAN", "starting_structure": "a calculated one from the Materials Cloud three-dimensional crystals database, as copied in the data set Massive Atomic Diversity"}, "ground_state": {"method": "r²SCAN", "program": "our DFT code", "energy_above_hull_meV_per_atom": 68, "magnetic_order": "none"}, "run_times": {"this_property": ["Our DFT code, r²SCAN single point with Bader charges (16 atoms, 243 k-points): 12 s on 4 vCPUs (AMD EPYC)."]}}